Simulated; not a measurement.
{"step": "Ru(EtCp)(dmpd)* → Ru(dmpd)* + (EtCp)*", "covered_by": "H*, 16 in the cell, or 10.1 a nm²", "abbreviations": {"dmpd": "2,4-dimethylpentadienyl, C7H11", "EtCp": "ethylcyclopentadienyl, C7H9"}, "face": "Ru(0001)", "about": "Part of a network of reactions for the thermal atomic layer deposition of Ru on itself. The slab was cut from the crystal at rev-vdW-DF2's lattice (a = 2.711, c = 4.276 Å), and is 6.4 Å thick, with its lowest 50% of atoms held. In rev-vdW-DF2's tests of this slab with Cl, CO and an adatom, a finer k-mesh than the energies' moved an energy of adsorption by up to 0.01 eV (0.5%), a wider cell (where the site was the same) by 0.01 eV (0.6%), and more held layers by 0.07 eV (3.3%), where the percentages are of those energies' mean size.", "method": "Plane-wave PAW DFT in our DFT code. rev-vdW-DF2 made the structures and vibrations, from starts that learned potentials proposed, and r²SCAN+rVV10, optB88-vdW and RPBE are single points on those structures. optB88-vdW is close kin to rev-vdW-DF2, so their agreement shows little. RPBE has no dispersion, so it binds large fragments too weakly, to the slab and to each other. A star marks what is adsorbed. Energies are electronic, with no zero-point energy unless they say so. PET-MAD ran with D3 dispersion. The slab is Ru100, with its lowest 50 atoms held, in a cell of 1.59 nm² by 27.5 Å, with a dipole correction. Its k-mesh is 2×2 shifted for structures and 3×3 shifted for energies, which are extrapolated from a Gaussian smearing of 0.2 eV. Each energy had a search for lower electronic states. rev-vdW-DF2's also tested for a magnet, and the other methods have spin only where it found one. In a bond or a structure the slab's atoms are marked (s) and the layer's (l), and z is from the slab's highest atom under the layer alone. Atoms count as bonded within 1.22 times the sum of their covalent radii plus 0.1 Å, and hollows of different stacking aren't told apart. Wavenumbers are with the slab held still, so by the reduced mass the stretch of a bond to one of its atoms is too low, by up to about half where that atom is much the lighter. The layer is held still too, so the stretch of a heavy atom's bond to one of its light atoms can be several times too low. The layer's copies are spectators, and whatever the equation names is added to them. Every structure has that same count, which stay whole on the slab but are arranged anew, and its energy is taken against the layer alone, as its own search arranged it, which needn't be the lowest way. What is added can squeeze the spectators into the rest of a small cell, which can cost more than on a wide face at this coverage. Only a metal atom that is added, bare or in a complex, may bond to spectators, and not if one of its ligands is their like. Any other bond to one counts as another species, and so as another step. Whether such a layer would form, or last at a process's temperature, isn't tested here. Each reactant and product is at its lowest found, in a cell of its own with the whole layer. But Ru(EtCp)(dmpd)* was sought by landing the free molecule, so a lower form may lie behind a barrier. A path may pass through such a form, and the values still count from the given one.", "the_layer_alone_in_rev-vdW-DF2": {"copies_by_their_bonds": {"H to 3 Ru": 16}}, "search": "The learned potential PET-MAD began 32 scans, tried tops in 144 further arrangements of the spectators, and refined the lowest. DFT tried 4 of its lowest paths, and a lower one may exist. Moves between sites, of the spectators too, are taken to be faster than the step.", "known_errors": ["Against 15 barriers of small molecules on Ru, Rh, Ir and NiAl, derived from measurements (three are those of functionals that match molecular beams, one of them RPBE), the mean absolute error was 0.41 eV (46% of the mean size) in rev-vdW-DF2, 0.50 (55%) in r²SCAN+rVV10, 0.35 (39%) in optB88-vdW and 0.16 (18%) in RPBE. On average rev-vdW-DF2 put the 7 from the gas 0.56 eV (77%) too low, the 5 splittings on the surface 0.29 eV (31%) too low and the 3 recombinations 0.28 eV (22%) too high. In rev-vdW-DF2, 29 differences between them of over 0.2 eV (0.87 on average) were 58% off, and 86% had the right sign. So rev-vdW-DF2 missed our pass mark (0.2 eV and 25%, with differences under 50% off and 85% right in sign). RPBE met it. Trends between faces are barely tested. No measured case had a halogen, a precursor or a large ligand, or was on Mo or a silicide.", "In all 26 whole reactions that were checked against tabulated enthalpies (of metal halides, carbonyls and RuO₄), all four methods put the way from the gaseous precursor to the film too far uphill, by a mean 1.6 to 1.9 eV a molecule (47% to 57% of the mean size). Their spread doesn't show this error, and how it's shared among the steps is unknown.", "That check is of clean faces. Among spectators only two values were checked, water's binding among O on Ru and CO's barrier to burning among O on Rh (with 0.44 of a layer, against the measured 0.5), and the mean absolute error was 0.18 eV (20% of the mean size) in rev-vdW-DF2, 0.33 (37%) in r²SCAN+rVV10, 0.18 (21%) in optB88-vdW and 0.27 (30%) in RPBE. These are too few for a pass.", "A lower arrangement may exist. A fragment that is no step's reactant has seldom had such a start.", "Of 161 random states and tops on covered faces, a search twice as long from another seed found one lower by over 0.1 eV for 29 (18%), by 1.12 eV at most, and only a higher one for 25. It found one for 1 of the 2 that had none.", "In 14 random cases with no spin in the narrower cells, VASP's r²SCAN+rVV10 gave the saddles' heights over their two ends within 0.008 eV of this program's on average (1.0% of their mean size), and 0.04 eV at worst."], "outcome": "The top is a saddle that was converged on DFT's forces, with a negative curvature along its mode. DFT relaxations from its two sides gave the structures before and after it. Those could stop at 0.05 eV/Å, so either may be a shelf and no true minimum. It's the highest point of a path of several stages, not all of which DFT followed. The saddle's mode hardly changes the reacting Ru–C distance, so it's mainly another motion, such as a turn, a slide or an approach to the slab.", "top_above_the_reactants_eV": {"covered": {"r²SCAN+rVV10": 1.6, "optB88-vdW": 1.72, "RPBE": 2.06}, "clean": {"r²SCAN+rVV10": 0.99, "optB88-vdW": 0.98, "RPBE": 1.17}}, "top_above_the_free_molecule_eV": {"covered": {"r²SCAN+rVV10": -0.05, "optB88-vdW": 0.28, "RPBE": 2.59, "signs": "differ"}, "clean": {"r²SCAN+rVV10": -0.94, "optB88-vdW": -0.52, "RPBE": 1.8}}, "rise_of_the_top_from_the_clean_face_eV": {"r²SCAN+rVV10": 0.89, "optB88-vdW": 0.8, "RPBE": 0.79, "signs": "agree"}, "rates": {"about": "By transition-state theory, at kT/h over the highest in free energy of the top and the two sides, with no tunnelling, diffusion or count of equivalent paths. Where two fragments meet, a constant is per site, and is to be multiplied by both coverages. The adsorbate's atoms vibrate harmonically on a rigid slab, with imaginary modes and those under 50 cm⁻¹ raised to that, which understates the entropy of what is loosely bound. They leave out the layer's own vibrations and the entropy of its arrangements. The products apart have no energy here, so no rise to them is counted.", "°C": [200, 300, 400], "forward": {"rev-vdW-DF2_zero_point_change_to_the_top_eV": -0.14, "rev-vdW-DF2_prefactor_over_the_top_at_300_°C_per_s": "3.5e+12", "log10_rate_constant_per_s": {"rev-vdW-DF2": [-2.5, 0.2, 2.1], "r²SCAN+rVV10": [-3.0, -0.2, 1.7], "optB88-vdW": [-4.3, -1.3, 0.8], "RPBE": [-8.0, -4.3, -1.8], "range": [5.5, 4.5, 3.9], "range_without_RPBE": [1.8, 1.5, 1.3]}}, "from_the_gas": {"about": "Of an ideal gas that is trapped at every collision, and then either leaves or takes this step, on 15 sites a nm². It assumes a free way to where the path begins, which may be a ready hole in the layer, so the real chance may be orders of magnitude lower.", "collisions_per_site_and_s_at_10_Pa": [4700.0, 4300.0, 4000.0], "log10_chance_per_collision_if_the_way_in_is_free": {"rev-vdW-DF2": [-6.5, -6.2, -5.9], "r²SCAN+rVV10": [-3.5, -3.7, -3.8], "optB88-vdW": [-7.0, -6.6, -6.3], "RPBE": [-31.6, -26.9, -23.5], "range": [28.1, 23.2, 19.7], "range_without_RPBE": [3.5, 2.9, 2.5]}}}, "in_rev-vdW-DF2": {"apart": {"Ru(EtCp)(dmpd)*": "H to 1 Ru (×2)"}, "along_the_path": {"before": {"eV_against_the_top_on_the_structures_mesh": -0.11, "parting_Ru1–C32_Å": 2.18, "bonded": "C to 1 Ru (×4)"}, "top": {"eV_against_the_top_on_the_structures_mesh": 0.0, "parting_Ru1–C32_Å": 2.13, "bonded": "C to 1 Ru (×4)"}, "after": {"eV_against_the_top_on_the_structures_mesh": -2.48, "parting_Ru1–C32_Å": 3.46, "bonded": "Ru to 3 Ru; H to 1 Ru; C to 1 Ru (×4)"}}, "at_the_top": {"bonds_to_the_slab_Å": {"C28–Ru(s)": [2.23], "C30–Ru(s)": [2.28], "C32–Ru(s)": [2.21], "C34–Ru(s)": [2.16]}, "own_bonds_Å": {"Ru1–C2": 2.13, "Ru1–C5": 2.17, "C2–C5": 1.44, "C5–C6": 1.51, "Ru1–C10": 2.17, "C5–C10": 1.43, "Ru1–C12": 2.11, "C10–C12": 1.44, "Ru1–C13": 2.12, "C12–C13": 1.43, "C12–C16": 1.51, "C20–C24": 1.53, "C24–C27": 1.5, "C27–C28": 1.44, "C28–C30": 1.47, "Ru1–C32": 2.13, "C30–C32": 1.45, "Ru1–H33": 1.92, "C32–H33": 1.17, "Ru1–C34": 2.46, "C27–C34": 1.46, "C32–C34": 1.49}, "bader_charge_e": -0.02, "bader_charges_e": {"Ru1": 0.6, "C2": -0.1, "C5": -0.06, "C6": 0.03, "C10": -0.11, "C12": -0.07, "C13": -0.09, "C16": 0.03, "C20": 0.03, "C24": 0.05, "C27": -0.07, "C28": -0.12, "C30": -0.12, "C32": -0.33, "C34": -0.2}, "work_function_eV": {"the_layer_alone": 5.28, "with_it": 3.69}, "wavenumbers_cm-1": "60i 8 26 39 43 64 74 96 113 130 145 154 166 178 184 201 223 253 293 298 341 372 404 418 423 431 436 449 507 519 531 575 587 599 646 672 730 750 759 766 803 807 840 848 862 898 915 933 956 960 962 976 982 991 1009 1014 1023 1030 1035 1043 1134 1161 1174 1238 1249 1262 1274 1302 1304 1342 1350 1354 1360 1368 1369 1377 1417 1428 1432 1435 1439 1446 1449 1464 1474 2240 2620 2803 2925 2930 2931 2972 2985 2988 2998 3000 3008 3014 3015 3023 3039 3076 3078 3086 3091", "to_the_nearest_spectators_Å": ["H4–H(l) 2.24", "H25–H(l) 2.27", "H25–H(l) 2.83"]}}, "notes": ["On the clean face, the saddle's mode hardly changes the reacting Ru–C distance, so it's mainly another motion, such as a turn, a slide or an approach to the slab.", "In RPBE the reactant lies above the free molecule at this structure, so barriers and rates from that state mean little there."], "doubts": ["The barrier to getting through the layer from the gas has no estimate here, and may be what limits this step."], "run_times": ["a search for a fragment's layers with the learned potential PET-MAD (138 atoms): 2,236 s on 16 vCPUs (AMD EPYC).", "anneals by molecular dynamics, and relaxations with a learned potential, and not DFT (116 atoms): 110 s on one shared H100.", "relaxations with a learned potential, and not DFT (116 atoms): 1 s on one shared H100.", "rev-vdW-DF2 relaxation of a slab in our DFT code, 5 runs (116 atoms): 65 to 259 s each on 16 vCPUs (AMD EPYC, Intel Xeon).", "rev-vdW-DF2 single point on a slab in our DFT code, with a search for lower electronic states, 4 runs (116 to 151 atoms): 39 to 1,846 s each on 16 vCPUs (AMD EPYC).", "a search for a fragment's poses with the learned potential PET-MAD (135 atoms): 786 s on 16 vCPUs (AMD EPYC).", "a search for a step's saddles with the learned potential PET-MAD, 2 runs (135 to 151 atoms): 3,737 to 7,461 s each on 16 vCPUs (AMD EPYC).", "a search for a fragment's poses among spectators with the learned potential PET-MAD (151 atoms): 522 s on 16 vCPUs (AMD EPYC).", "rev-vdW-DF2 search for a saddle and its ends in our DFT code, with the learned potential PET-MAD choosing the steps, 2 runs (151 atoms): 10,073 to 17,167 s each on 16 vCPUs (AMD EPYC).", "r²SCAN+rVV10 single point on a slab in our DFT code, with a search for lower electronic states, 2 runs (116 to 151 atoms): 326 to 475 s each on 16 vCPUs (AMD EPYC).", "optB88-vdW single point on a slab in our DFT code, with a search for lower electronic states, 2 runs (116 to 151 atoms): 128 to 197 s each on 16 vCPUs (AMD EPYC).", "RPBE single point on a slab in our DFT code, with a search for lower electronic states, 2 runs (116 to 151 atoms): 71 to 105 s each on 16 vCPUs (AMD EPYC).", "rev-vdW-DF2 relaxation of a held top in our DFT code, with the learned potential PET-MAD choosing the steps (151 atoms): 291 s on 16 vCPUs (AMD EPYC).", "rev-vdW-DF2 force constants of an adsorbate by finite differences in our DFT code, 6 runs (151 atoms): 1,260 to 2,509 s each on 16 vCPUs (AMD EPYC)."]}